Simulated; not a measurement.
{"formula": "ZnB4O7", "space_group": "Cmcm", "property": "large polarons", "method": {"name": "r²SCAN, by Fröhlich's model and Feynman's solution of it, from the band masses, the Born charges and the vibrations at Γ", "program": "dft", "known_error": "In our tests on six simple semiconductors and halides, the electrons' coupling lay within 20% of the value that follows from measurements in five (listed by Devreese, arXiv:cond-mat/0004497) and was half of it in CuCl (whose measured phonon we took from memory), and holes, edges of d or f bands and compounds of Pb, Bi or Po weren't tested."}, "notes": ["Masses are in electron masses, at the polar phonons' energy from each band edge, and α is the Fröhlich coupling. The model leaves out short-range forces, which can trap a carrier whatever its α.", "Here k is in the reciprocal vectors of the cell that is given.", "The remaining notes are on the crystal's structure and ground state.", "A real form can lie above another if it is made at high pressure or temperature. DFT can also misrank two forms, as r²SCAN puts rutile above anatase, and hcp Co above bcc.", "The gap in r²SCAN is typically 20 to 30% too narrow, by our tests."], "structure": {"cell": {"a": 10.813, "b": 6.482, "c": 5.163}, "sites": [["Zn", "4c", 0, 0.2335, 0.25], ["B", "8e", 0.2977, 0, 0], ["B", "8g", 0.1174, 0.8079, 0.25], ["O", "4c", 0, 0.9218, 0.25], ["O", "8g", 0.2202, 0.976, 0.25], ["O", "16h", 0.1279, 0.317, 0.5219]], "relaxed_in": "r²SCAN", "starting_structure": "a calculated one from the Materials Project"}, "values": {"electron_frohlich_coupling": 1.9, "electron_polaron_binding_meV": 207, "electron_polaron_mass_m_e": 0.98, "hole_frohlich_coupling": 2.87, "hole_polaron_binding_meV": 316, "hole_polaron_mass_m_e": 2.8, "mean_longitudinal_polar_phonon_meV": 106}, "ground_state": {"method": "r²SCAN", "program": "dft", "energy_above_hull_meV_per_atom": 22, "magnetic_order": "none"}, "notes_on_the_results": {"notes": ["ε∞ is 3.13 and ε₀ is 7.93, and 1/ε∞ − 1/ε₀, as a mean over directions, is 0.193. The longitudinal polar modes that screen most lie between 30 and 165 meV. One mean stands for them only roughly.", "Electrons, at Γ: the conductivity mass is 0.67, and α uses ⟨√m⟩² = 0.69. Summed over the polar modes, α is 1.90, and with a mean phonon of 106 meV the length √(ħ/2mω) is 7.2 Å. The polaron is bound by 207 meV, and its mass is 0.98.", "Holes, at a point near k = (0, 0, 0.27): the conductivity mass is 1.5, and α uses ⟨√m⟩² = 1.6. Summed over the polar modes, α is 2.87, and with a mean phonon of 106 meV the length √(ħ/2mω) is 4.8 Å. That is only a few atomic spacings, so the model's values are rough, and the carrier may well trap itself and hop. The polaron is bound by 316 meV, and its mass is 2.8.", "The remaining notes are on the crystal's structure and ground state.", "The crystal lies 22 meV per atom above another structure of this formula, one from the Materials Project in space group Pbca."]}, "run_times": {"this_property": ["r²SCAN DFPT Γ-point phonons, permittivity and Born charges with their ground state (24 atoms, 75 k-points, 75-point k-mesh for the density and further k-points of its own for the field's response): 24 s on 16 vCPUs (AMD EPYC).", "r²SCAN single point with band energies, 2 runs (24 atoms, 75 k-points): 7 s (bands at 56 k-points) and 8 s (bands at 106 k-points) on 16 vCPUs (AMD EPYC).", "r²SCAN single point with band energies (24 atoms, 75 k-points, bands at 1 k-point): 8 s on 4 vCPUs (AMD EPYC).", "Together these used 11 vCPU-minutes."]}}